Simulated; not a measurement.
{"step": "Ni(iPr-dad)2* → Ni(CH3CH(CH3)NCHCHNC(CH3)CH3)(iPr-dad)* + H*", "covered_by": "Si*, 4 in the cell, or 2.6 a nm²", "abbreviations": {"iPr-dad": "1,4-diisopropyl-1,4-diazabutadiene, C8H16N2"}, "face": "NiSi(111)", "about": "Part of a network of reactions for the thermal atomic layer deposition of NiSi on itself. The slab was cut from the crystal at rev-vdW-DF2's lattice (a = 5.156, b = 3.364, c = 5.600 Å), and is 8.2 Å thick, with its lowest 57% of atoms held and Ni and Si outermost. In rev-vdW-DF2 it had the lowest surface energy, by only 1 to 3%, of 39 endings of 9 low-index faces that aren't polar, each in its smallest cell, at chemical potentials midway between those of the film's equilibria with its two neighbouring solids. In rev-vdW-DF2's tests of this slab with Cl, CO and an adatom, a finer k-mesh than the energies' moved an energy of adsorption by up to 0.01 eV (0.8%), a wider cell (where the site was the same) by 0.009 eV (0.7%), and more held layers by 0.03 eV (2.3%), where the percentages are of those energies' mean size.", "method": "Plane-wave PAW DFT in our DFT code. rev-vdW-DF2 made the structures and vibrations, from starts that learned potentials proposed, and r²SCAN+rVV10, optB88-vdW and RPBE are single points on those structures. optB88-vdW is close kin to rev-vdW-DF2, so their agreement shows little. RPBE has no dispersion, so it binds large fragments too weakly, to the slab and to each other. A star marks what is adsorbed. Energies are electronic, with no zero-point energy unless they say so. PET-MAD ran with D3 dispersion. The slab is Ni56Si64, with its lowest 68 atoms held, in a cell of 1.54 nm² by 30 Å, with a dipole correction. Its k-mesh is 2×2 shifted for structures and 3×3 shifted for energies, which are extrapolated from a Gaussian smearing of 0.2 eV. Each energy had a search for lower electronic states. rev-vdW-DF2's also tested for a magnet, and the other methods have spin only where it found one. In a bond or a structure the slab's atoms are marked (s) and the layer's (l), and z is from the slab's highest atom under the layer alone. Atoms count as bonded within 1.22 times the sum of their covalent radii plus 0.1 Å, and hollows of different stacking aren't told apart. Wavenumbers are with the slab held still, so by the reduced mass the stretch of a bond to one of its atoms is too low, by up to about half where that atom is much the lighter. The layer is held still too, so the stretch of a heavy atom's bond to one of its light atoms can be several times too low. The layer serves as the surface. Its atoms stay near their places in the lowest arrangement found in which all touch the slab, and none of the slab's moves by over about 1.8 Å. Each energy is taken against that layer alone. Whatever the equation names is added to the whole layer. Whether such a layer would form, or last at a process's temperature, isn't tested here. Each reactant and product is at its lowest found, in a cell of its own with the whole layer. But Ni(iPr-dad)2* was sought by landing the free molecule, so a lower form may lie behind a barrier. A path may pass through such a form, and the values still count from the given one.", "the_layer_alone_in_rev-vdW-DF2": {"copies_by_their_bonds": {"Si to 2 Ni and 3 Si": 4}}, "search": "The learned potential PET-MAD began 18 scans and 40 guesses with the bonds half made, and refined the lowest. DFT tried 3 of its lowest paths, and a lower one may exist. Moves between sites are taken to be faster than the step.", "known_errors": ["Against 15 barriers of small molecules on Ru, Rh, Ir and NiAl, derived from measurements (three are those of functionals that match molecular beams, one of them RPBE), the mean absolute error was 0.41 eV (46% of the mean size) in rev-vdW-DF2, 0.50 (55%) in r²SCAN+rVV10, 0.35 (39%) in optB88-vdW and 0.16 (18%) in RPBE. On average rev-vdW-DF2 put the 7 from the gas 0.56 eV (77%) too low, the 5 splittings on the surface 0.29 eV (31%) too low and the 3 recombinations 0.28 eV (22%) too high. In rev-vdW-DF2, 29 differences between them of over 0.2 eV (0.87 on average) were 58% off, and 86% had the right sign. So rev-vdW-DF2 missed our pass mark (0.2 eV and 25%, with differences under 50% off and 85% right in sign). RPBE met it. Trends between faces are barely tested. No measured case had a halogen, a precursor or a large ligand, or was on Mo or a silicide.", "In all 26 whole reactions that were checked against tabulated enthalpies (of metal halides, carbonyls and RuO₄), all four methods put the way from the gaseous precursor to the film too far uphill, by a mean 1.6 to 1.9 eV a molecule (47% to 57% of the mean size). Their spread doesn't show this error, and how it's shared among the steps is unknown.", "That check is of clean faces. Among spectators only two values were checked, water's binding among O on Ru and CO's barrier to burning among O on Rh (with 0.44 of a layer, against the measured 0.5), and the mean absolute error was 0.18 eV (20% of the mean size) in rev-vdW-DF2, 0.33 (37%) in r²SCAN+rVV10, 0.18 (21%) in optB88-vdW and 0.27 (30%) in RPBE. These are too few for a pass.", "A lower arrangement may exist. A fragment that is no step's reactant has seldom had such a start.", "Of 161 random states and tops on covered faces, a search twice as long from another seed found one lower by over 0.1 eV for 29 (18%), by 1.12 eV at most, and only a higher one for 25. It found one for 1 of the 2 that had none.", "In 14 random cases with no spin in the narrower cells, VASP's r²SCAN+rVV10 gave the saddles' heights over their two ends within 0.008 eV of this program's on average (1.0% of their mean size), and 0.04 eV at worst."], "outcome": "The top is a saddle that was converged on DFT's forces, with a negative curvature along its mode. DFT relaxations from its two sides gave the structures before and after it. Those could stop at 0.05 eV/Å, so either may be a shelf and no true minimum. It's the highest point of a path of several stages, not all of which DFT followed.", "top_above_the_reactants_eV": {"covered": {"rev-vdW-DF2": 0.55, "r²SCAN+rVV10": 0.56, "optB88-vdW": 0.59, "RPBE": 0.75, "range": "0.20 eV, 33% of their mean size (0.04 eV without RPBE)"}}, "top_above_the_free_molecule_eV": {"covered": {"rev-vdW-DF2": -1.24, "r²SCAN+rVV10": -1.25, "optB88-vdW": -1.48, "RPBE": 1.33, "range": "2.81 eV, 212% of their mean size (0.24 eV without RPBE)", "signs": "differ, but only by RPBE's"}, "clean": {"rev-vdW-DF2": -1.4, "r²SCAN+rVV10": -1.73, "optB88-vdW": -1.52, "RPBE": 1.25}}, "rise_of_the_top_from_the_clean_face_eV": {"rev-vdW-DF2": 0.16, "r²SCAN+rVV10": 0.49, "optB88-vdW": 0.04, "RPBE": 0.09, "range": "0.45 eV, 231% of their mean size (0.45 eV without RPBE)", "signs": "agree"}, "rates": {"about": "By transition-state theory, at kT/h over the highest in free energy of the top and the two sides, with no tunnelling, diffusion or count of equivalent paths. Where two fragments meet, a constant is per site, and is to be multiplied by both coverages. The adsorbate's atoms vibrate harmonically on a rigid slab, with imaginary modes and those under 50 cm⁻¹ raised to that, which understates the entropy of what is loosely bound. They leave out the layer's own vibrations and the entropy of its arrangements. The products apart have no energy here, so no rise to them is counted.", "°C": [200, 300, 400], "forward": {"rev-vdW-DF2_zero_point_change_to_the_top_eV": -0.19, "rev-vdW-DF2_prefactor_over_the_top_at_300_°C_per_s": "4.0e+12", "log10_rate_constant_per_s": {"rev-vdW-DF2": [8.6, 9.4, 9.9], "r²SCAN+rVV10": [8.6, 9.4, 9.9], "optB88-vdW": [8.2, 9.0, 9.6], "RPBE": [6.5, 7.7, 8.5], "range": [2.1, 1.7, 1.4], "range_without_RPBE": [0.4, 0.4, 0.3]}}, "from_the_gas": {"about": "Of an ideal gas that is trapped at every collision, and then either leaves or takes this step, on 15 sites a nm².", "collisions_per_site_and_s_at_10_Pa": [4400.0, 4000.0, 3700.0], "log10_chance_per_collision": {"rev-vdW-DF2": [0.0, 0.0, 0.0], "r²SCAN+rVV10": [0.0, 0.0, 0.0], "optB88-vdW": [0.0, 0.0, 0.0], "RPBE": [-19.3, -16.9, -15.2], "range": [19.3, 16.9, 15.2], "range_without_RPBE": [0.0, 0.0, 0.0]}}}, "in_rev-vdW-DF2": {"apart": {"Ni(iPr-dad)2*": "Ni to 1 Si"}, "along_the_path": {"before": {"eV_against_the_top_on_the_structures_mesh": -0.56, "parting_C6–H7_Å": 1.13, "bonded": "Ni to 1 Si"}, "top": {"eV_against_the_top_on_the_structures_mesh": 0.0, "parting_C6–H7_Å": 1.73, "bonded": "Ni to 1 Si; H to 1 Ni"}, "after": {"eV_against_the_top_on_the_structures_mesh": -0.14, "parting_C6–H7_Å": 2.39, "bonded": "Ni to 1 Si; H to 1 Ni and 1 Si"}}, "at_the_top": {"bonds_to_the_slab_Å": {"Ni1–Si(l)": [2.33], "H7–Ni(s)": [1.69]}, "own_bonds_Å": {"C2–C6": 1.5, "C6–C8": 1.51, "Ni1–N12": 2.03, "C6–N12": 1.34, "N12–C13": 1.35, "C13–C15": 1.41, "Ni1–N17": 1.95, "C15–N17": 1.32, "N17–C18": 1.46, "C18–C20": 1.52, "C18–C24": 1.53, "C28–C32": 1.53, "C32–C34": 1.53, "Ni1–N38": 1.98, "C32–N38": 1.47, "N38–C39": 1.31, "C39–C41": 1.41, "Ni1–N43": 1.88, "C41–N43": 1.33, "N43–C44": 1.49, "C44–C46": 1.53, "C44–C50": 1.53}, "bader_charge_e": -0.06, "bader_charges_e": {"Ni1": 0.69, "C2": 0.02, "C6": 0.47, "C8": 0.01, "N12": -1.16, "C13": 0.39, "C15": 0.52, "N17": -1.09, "C18": 0.34, "C20": 0.02, "C24": 0.01, "C28": 0.03, "C32": 0.35, "C34": 0.03, "N38": -1.06, "C39": 0.54, "C41": 0.48, "N43": -1.03, "C44": 0.32, "C46": 0.01, "C50": 0.02}, "work_function_eV": {"the_layer_alone": 4.86, "with_it": 3.52}, "wavenumbers_cm-1": "617i 32 37 39 48 56 60 71 79 81 82 90 102 118 141 146 153 158 167 181 195 198 203 217 222 227 230 235 249 252 273 278 286 289 303 310 353 376 388 395 405 410 442 454 479 498 522 543 555 564 570 606 672 699 711 780 783 802 820 849 854 871 879 895 898 901 901 919 923 927 929 939 955 967 1009 1029 1059 1075 1094 1101 1102 1105 1113 1128 1143 1146 1154 1156 1192 1231 1243 1262 1273 1287 1294 1301 1307 1334 1341 1342 1343 1344 1353 1359 1363 1364 1382 1388 1409 1413 1419 1421 1423 1424 1427 1432 1435 1436 1437 1443 1445 1448 1450 1454 1456 1474 1498 1529 2748 2899 2901 2916 2927 2932 2936 2937 2939 2944 2963 2965 2967 2996 2998 3003 3004 3004 3008 3008 3009 3011 3013 3014 3016 3023 3028 3035 3052 3083 3084", "structure_Å": "Ni1 0.00 0.00 3.32; C2 1.44 -2.95 3.34; H3 1.54 -3.04 4.44; H4 1.90 -1.99 3.04; H5 2.02 -3.77 2.89; C6 0.00 -3.01 2.94; H7 0.27 -3.07 1.23; C8 -0.71 -4.33 3.13; H9 -1.51 -4.50 2.39; H10 -1.17 -4.36 4.14; H11 0.00 -5.16 3.05; N12 -0.71 -1.87 2.96; C13 -2.05 -1.83 2.79; H14 -2.66 -2.73 2.70; C15 -2.64 -0.55 2.83; H16 -3.72 -0.45 2.70; N17 -1.86 0.49 3.05; C18 -2.38 1.86 3.08; H19 -2.32 2.23 2.02; C20 -1.47 2.77 3.90; H21 -1.49 2.51 4.97; H22 -1.79 3.82 3.78; H23 -0.43 2.69 3.55; C24 -3.84 1.97 3.52; H25 -4.53 1.47 2.83; H26 -3.97 1.54 4.53; H27 -4.13 3.03 3.55; C28 -0.92 -2.18 6.64; H29 -1.80 -2.70 7.07; H30 -0.46 -2.85 5.90; H31 -0.20 -2.01 7.45; C32 -1.35 -0.86 5.99; H33 -2.11 -1.09 5.23; C34 -1.99 0.09 7.01; H35 -2.88 -0.38 7.45; H36 -1.29 0.33 7.82; H37 -2.29 1.03 6.52; N38 -0.23 -0.24 5.28; C39 0.82 0.18 5.94; H40 0.90 0.12 7.03; C41 1.86 0.72 5.15; H42 2.77 1.13 5.60; N43 1.66 0.71 3.84; C44 2.75 1.32 3.03; H45 2.50 1.12 1.98; C46 4.11 0.68 3.32; H47 4.07 -0.41 3.21; H48 4.49 0.92 4.33; H49 4.85 1.06 2.59; C50 2.77 2.84 3.23; H51 3.53 3.30 2.58; H52 3.00 3.10 4.27; H53 1.80 3.28 2.97; Si(l) 0.26 0.19 1.02; Ni(s) 0.05 -3.88 -0.24"}}, "notes": ["Ni(iPr-dad)2* is bound differently on the clean face (Ni to 1 Si; N to 1 Si (×2); C to 1 Si), so the two faces' values are of unlike states.", "The two faces' tops are bound in unlike ways, so their difference includes a change of path.", "In RPBE the reactant lies above the free molecule at this structure, so barriers and rates from that state mean little there."], "run_times": ["a search for a fragment's layers with the learned potential PET-MAD (148 atoms): 4,664 s on 16 vCPUs (AMD EPYC).", "anneals by molecular dynamics, and relaxations with a learned potential, and not DFT (124 atoms): 151 s on one shared H100.", "relaxations with a learned potential, and not DFT (124 atoms): 2 s on one shared H100.", "rev-vdW-DF2 relaxation of a slab in our DFT code, 2 runs (124 atoms): 128 to 141 s each on 16 vCPUs (AMD EPYC).", "rev-vdW-DF2 single point on a slab in our DFT code, with a search for lower electronic states, 4 runs (124 to 177 atoms): 108 to 1,174 s each on 16 vCPUs (AMD EPYC, Intel Xeon).", "a search for a fragment's poses with the learned potential PET-MAD (177 atoms): 3,371 s on 16 vCPUs (Intel Xeon).", "a search for a step's saddles with the learned potential PET-MAD (177 atoms): 3,202 s on 16 vCPUs (AMD EPYC).", "rev-vdW-DF2 search for a saddle and its ends in our DFT code, with the learned potential PET-MAD choosing the steps (177 atoms): 2,454 s on 16 vCPUs (AMD EPYC).", "r²SCAN+rVV10 single point on a slab in our DFT code, with a search for lower electronic states, 2 runs (124 to 177 atoms): 771 to 975 s each on 16 vCPUs (Intel Xeon).", "optB88-vdW single point on a slab in our DFT code, with a search for lower electronic states, 2 runs (124 to 177 atoms): 136 to 138 s each on 16 vCPUs (AMD EPYC, Intel Xeon).", "RPBE single point on a slab in our DFT code, with a search for lower electronic states, 2 runs (124 to 177 atoms): 50 to 293 s each on 16 vCPUs (AMD EPYC, Intel Xeon).", "rev-vdW-DF2 force constants of an adsorbate by finite differences in our DFT code, 9 runs (177 atoms): 1,027 to 2,505 s each on 16 vCPUs (AMD EPYC, Intel Xeon)."]}